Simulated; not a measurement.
{"formula": "CuSbS2", "space_group": "Pnma", "property": "each d shell's own U and V, and the gap and moments with them", "method": {"name": "linear response for U and V in r²SCAN, starting from the crystal as relaxed in r²SCAN+rVV10", "program": "dft", "settings": {"element": "Cu"}, "run_in": "r²SCAN+U+V", "as_run": ["Linear response in the DFT code, in r²SCAN, gives this crystal no U. Cu has a full d shell, with every orbital at least 97% filled, and a full shell barely responds to a shift of its levels, so that a U from it would mean nothing."], "in_general": "U, the repulsion within a d shell, and V, that with the ligands' p shells, come from their occupations' response to shifted levels, self-consistently in r²SCAN, on the ground state's structure and magnetic order. A U belongs to its functional and orbitals, here the 2+ ions'. Gaps missed measured ones by 0.4 eV on average in chlorides, bromides and chalcogenides, and 1 in oxides. MnF₂'s is over 3 eV too narrow. The DFT code calculates the states, their responses and each U and V. Our own scripts take means, gaps and orbitals' shares from its outputs, and the middle of any V that it gives only as a range."}, "values": {"mean_U_by_linear_response_in_r²SCAN_in_eV": null, "mean_V_to_the_ligands_by_linear_response_in_r²SCAN_in_eV": null, "band_gap_by_r²SCAN+U+V_in_eV": null, "band_gap_by_r²SCAN+U_with_its_own_U_and_no_V_in_eV": null, "largest_moment_of_an_atom_by_r²SCAN+U+V_in_μB": null}, "structure": {"cell": {"a": 6.045, "b": 3.772, "c": 14.409}, "sites": [["Cu", "4c", 0.2458, 0.25, 0.1736], ["Sb", "4c", 0.2738, 0.25, 0.9364], ["S", "4c", 0.1216, 0.25, 0.3224], ["S", "4c", 0.378, 0.25, 0.5986]], "relaxed_in": "r²SCAN+rVV10", "starting_structure": "a measured one from the Crystallography Open Database"}, "notes_on_the_results": {"notes": ["Linear response in the DFT code, in r²SCAN, gives this crystal no U. Cu has a full d shell, with every orbital at least 97% filled, and a full shell barely responds to a shift of its levels, so that a U from it would mean nothing."]}, "run_times": {"this_calculation": ["r²SCAN+U+V ground state (16 atoms, 6 k-points): 12 s on 16 vCPUs (AMD EPYC)."]}}